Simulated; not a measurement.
{"formula": "TlP5", "space_group": "Pmc2_1", "property": "lattice thermal conductivity", "of": {"temperature_K": 300}, "method": {"name": "the phonons' Boltzmann equation with three-phonon, four-phonon and isotope scattering, and wave-like tunnelling between branches, on forces from r²SCAN", "program": "The DFT code, phono3py 4.13 and FourPhonon 1.3, with our own scripts for the force constants", "known_error": "In our test of r²SCAN near 300 K on 7 crystals with such strongly damped phonons, it was typically a factor of 1.4 from the measured value, and mostly too low."}, "notes": ["The conductivity is a mean over directions, for the perfect lattice as it is at 0 K, whether or not that survives to this temperature.", "The force constants were fitted to the forces in 70 randomly displaced supercells, with Born charges found by perturbation theory with r²SCAN.", "The strongest bonds set the cubic forces' share, which says little of a loosely held atom.", "The carriers' medians are weighted by the heat that each mode carries, and that of the free path needn't be the product of the other two. These medians follow whichever modes still carry the heat, so more scattering can raise them.", "The carriers' speed along a direction is only its part that way, and the figures that name no direction are of the mean.", "Branches are counted from the lowest at each wavevector.", "The phonons' mesh has 245 wavevectors, and a listed mode's share of the heat is that of all its equivalent wavevectors together. The modes nearest Γ also stand for the longer waves that the mesh misses, so their shares, and those of the lowest frequencies, depend on the mesh. The four-phonon rates are sampled at random, so the lifetime and share of a mode that is scattered mostly that way can be far off.", "Tunnelling between branches is in the conductivity, and is left out of the shares of the heat and of the medians.", "An element's sites are numbered in the order in which the structure lists them.", "Wavevectors q are in the reciprocal axes of the conventional cell.", "The vibrations are calculated without spin–orbit coupling, which can shift them with such heavy atoms.", "The remaining notes are on the crystal's structure and ground state.", "The gap in r²SCAN is typically 20 to 30% too narrow, by our tests."], "caution": "Some of these results are doubtful; see the notes after them.", "structure": {"cell": {"a": 6.507, "b": 7.106, "c": 12.334}, "sites": [["Tl", "2a", 0, 0.0247, 0], ["Tl", "2b", 0.5, 0.2223, 0.3412], ["P", "2a", 0, 0.3483, 0.8313], ["P", "2a", 0, 0.3521, 0.2992], ["P", "2a", 0, 0.3877, 0.1266], ["P", "2b", 0.5, 0.1805, 0.9817], ["P", "2b", 0.5, 0.352, 0.834], ["P", "2b", 0.5, 0.3851, 0.1125], ["P", "4c", 0.2499, 0.2248, 0.7329], ["P", "4c", 0.2466, 0.4107, 0.5833]], "relaxed_in": "r²SCAN", "starting_structure": "a measured one from the Crystallography Open Database"}, "values": {"conductivity_W_per_m_K": 0.85, "conductivity_by_axis_W_per_m_K": {"a": 1.9, "b": 0.21, "c": 0.42}, "isotopically_pure_conductivity_W_per_m_K": 0.85, "conductivity_in_100_nm_grains_W_per_m_K": 0.8, "conductivity_by_axis_within_one_100_nm_grain_W_per_m_K": {"a": 1.8, "b": 0.16, "c": 0.39}, "frequency_below_which_heat_is_carried_in_100_nm_grains_cm-1": {"50%": 131, "90%": 297}, "percent_of_heat_by_the_lowest_three_branches_in_100_nm_grains": 8, "lattice_thermal_diffusivity_mm2_per_s": 0.56, "isochoric_heat_capacity_MJ_per_m3_K": 1.51, "heat_carriers": {"median_free_path_nm": 4.1, "median_speed_km_per_s": 1.8, "median_lifetime_ps": 2.2, "percent_of_heat_capacity_that_carries_half_the_heat": 3.2}, "heat_carriers_along_the_best_direction": {"median_speed_km_per_s": 2.1, "median_lifetime_ps": 2.1, "percent_of_heat_capacity_that_carries_half_the_heat": 2.2}, "heat_carriers_along_the_worst_direction": {"median_speed_km_per_s": 1.1, "median_lifetime_ps": 24, "percent_of_heat_capacity_that_carries_half_the_heat": 0.05}, "frequency_below_which_heat_is_carried_cm-1": {"50%": 129, "90%": 288}, "percent_of_heat_by_frequency_cm-1": {"0 to 50": 21, "50 to 100": 23, "100 to 150": 17, "150 to 200": 22, "200 to 250": 4, "250 to 300": 4, "300 to 350": 1, "350 to 400": 3, "400 to 450": 4, "over 450": 2}, "percent_of_heat_by_branch": {"1": 2, "2": 2, "3": 6, "4": 4, "5": 3, "6": 1, "7 to 72": 82}, "modes_that_carry_the_most_heat": [{"branch": 4, "at": "q = (0, 1/7, 0)", "equivalent_wavevectors": 2, "frequency_cm-1": 16, "speed_km_per_s": 2.2, "lifetime_ps": 31, "percent_of_heat": 2.5}, {"branch": 16, "at": "q = (1/7, 2/7, 2/5)", "equivalent_wavevectors": 8, "frequency_cm-1": 76, "speed_km_per_s": 5.0, "lifetime_ps": 2.1, "percent_of_heat": 2.0}, {"branch": 16, "at": "q = (1/7, 1/7, 2/5)", "equivalent_wavevectors": 8, "frequency_cm-1": 76, "speed_km_per_s": 4.9, "lifetime_ps": 2.2, "percent_of_heat": 2.0}, {"branch": 3, "at": "q = (0, 1/7, 1/5)", "equivalent_wavevectors": 4, "frequency_cm-1": 14, "speed_km_per_s": 1.4, "lifetime_ps": 34, "percent_of_heat": 1.8}, {"branch": 16, "at": "q = (1/7, 3/7, 2/5)", "equivalent_wavevectors": 8, "frequency_cm-1": 76, "speed_km_per_s": 4.9, "lifetime_ps": 1.9, "percent_of_heat": 1.7}, {"branch": 25, "at": "q = (1/7, 1/7, 1/5)", "equivalent_wavevectors": 8, "frequency_cm-1": 133, "speed_km_per_s": 3.4, "lifetime_ps": 3.0, "percent_of_heat": 1.3}, {"branch": 3, "at": "q = (1/7, 1/7, 0)", "equivalent_wavevectors": 4, "frequency_cm-1": 18, "speed_km_per_s": 1.5, "lifetime_ps": 20, "percent_of_heat": 1.2}, {"branch": 15, "at": "q = (1/7, 2/7, 2/5)", "equivalent_wavevectors": 8, "frequency_cm-1": 72, "speed_km_per_s": 4.5, "lifetime_ps": 1.5, "percent_of_heat": 1.2}], "heat_capacity_weighted_anharmonic_linewidth_percent_of_frequency": 4.6, "that_linewidth_without_four_phonon_scattering_percent": 2.3, "cubic_forces_at_classical_thermal_displacements_percent_of_harmonic": 16, "four_phonon_percent_of_heat_carrying_phonons_scattering": 20, "tunnelling_percent_of_conductivity": 18}, "ground_state": {"method": "r²SCAN", "program": "dft", "energy_above_hull_meV_per_atom": 0, "magnetic_order": "none"}, "notes_on_the_results": {"notes": ["The conductivity would be 31% higher without four-phonon scattering, and unchanged in the relaxation-time approximation.", "Our own correction for the longest sound waves, which phono3py's mesh samples poorly, gives 3% of the conductivity.", "The grains' walls are taken to scatter every phonon. The conductivity in grains includes 0.15 W/(m K) of tunnelling, which was calculated again with the walls' scattering added to the modes' widths. The values by axis within one grain include tunnelling.", "Tunnelling isn't calculated again for the mean values without four-phonon scattering and with one isotope of each element, but is held at 0.15 W/(m K).", "By the fitted force constants, the lowest optical mode at Γ is 11 cm⁻¹, moving the atoms mostly along a, with 100% of its kinetic energy on Tl (60% on Tl2 and 40% on Tl1); and the lowest mode of the waves that double the cell, at q = (0, 1/2, 0), is 10 cm⁻¹, moving the atoms mostly along a, with 100% of its kinetic energy on Tl (53% on Tl2 and 47% on Tl1). Under 40 cm⁻¹ the fit can be off by tens of cm⁻¹, and can hide a weak instability. A mode can be low because its atoms are heavy, so these shares needn't show which atom is held most loosely.", "At 300 K its phonons are strongly damped. Heat then also shifts their frequencies, which is left out, and can change the value by a third or more.", "A separate calculation of its harmonic spectrum, by frozen waves, found no imaginary mode at its own wavevectors.", "The remaining notes are on the crystal's structure and ground state.", "Its volume ends 5% larger than in the measured structure from which it began, which is beyond the usual error."]}, "run_times": {"this_property": ["Drawing of randomly displaced supercells: 3 s on 4 vCPUs (AMD EPYC).", "r²SCAN single point, 74 runs: from 9 s (72 atoms, 6 k-points) to 33 s (120 atoms, 8 k-points) on 16 vCPUs, summing to 21 min.", "r²SCAN DFPT permittivity and Born charges with their ground state (24 atoms, 48 k-points, further k-points of its own for the field's response): 1.7 min on 16 vCPUs (AMD EPYC).", "phono3py and FourPhonon, phonon Boltzmann transport with three-phonon scattering and randomly sampled four-phonon processes, after a fit of force constants to given forces (24 atoms, 245 three-phonon q-points): 6.7 min on 16 vCPUs (AMD EPYC).", "Together these used 8.0 vCPU-hours."]}}